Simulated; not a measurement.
{"formula": "LaMgCuAg", "space_group": "F-43m", "property": "optical response and colour of a metal", "method": {"name": "r²SCAN", "program": "dft", "known_error": "In our tests on 21 metals, its reflectance near 633 nm missed the measured one by 4 percentage points in the median, but by 19 to 28 in copper, TiN and AuAl₂, and in an earlier test by 38 in VN."}, "notes": ["The spectrum is that of independent particles, without local fields or spin–orbit coupling. The free electrons' damping isn't calculated, but taken as 0.1 eV. The transitions between bands are smeared by 0.1 eV, and their lifetimes, which would smooth peaks and dips, are left out.", "A reflectance is a flat surface's at normal incidence, and the colour is that of its mirror reflection in daylight. They and ε are means over polarisations. The film is free-standing and has that mean ε, and the sunlight is AM1.5G. The sphere is far smaller than the wavelength, and a value for a range is a mean over photon energy. The dip is the lowest clear local minimum from 390 to 750 nm, and its place is only rough.", "r²SCAN puts the filled d bands of Cu and Ag too high, so any transitions from them begin too low, in a true metal by some tenths of an eV. r²SCAN misplaces the f levels of La, so the transitions from or to them are unreliable.", "The lowest plasmon is taken as the first energy at which ε₁ rises through zero with an ε₂ under 2, or under 5 if that zero is sharp. The strongest peak of energy loss can lie far higher. Over 8 eV ε₁ often grazes zero, so the plasmon can be many eV wide, and another zero could have counted. Its energy hasn't been tested against measurement."], "values": {"unscreened_plasma_energy_of_free_electrons_eV": 4.82, "lowest_plasmon_eV": 11.27, "interband_onset_eV": null, "reflectance_percent": {"450 nm": 47, "550 nm": 57, "633 nm": 63, "650 nm": 62}, "permittivity_at_633_nm": {"ε1": -8.5, "ε2": 16}, "dip_in_reflectance": {"wavelength_nm": 470, "reflectance_percent": 46}, "interband_ε2": {"0.5 eV": 29, "0.75 eV": 30, "1 eV": 27, "1.25 eV": 18, "1.5 eV": 20, "2 eV": 15, "3 eV": 9.2, "5 eV": 6.6}, "plasmonic_quality_−ε1/ε2_at_633_nm": 0.53, "colour_CIELAB": {"L*": 80, "a*": 1, "b*": 10, "C*": 10}, "sunlight_absorbed_by_an_opaque_piece_percent": 40, "daylight_through_a_10_nm_film_percent": 35, "absorption_of_a_small_sphere_in_water_um2_per_um3": {"400 to 700 nm": 24, "700 to 1350 nm": 6.6}, "mean_interband_ε2_from_800_to_2500_nm": 25}, "structure": {"cell": {"a": 7.071}, "sites": [["La", "4a", 0, 0, 0], ["Mg", "4b", 0.5, 0.5, 0.5], ["Cu", "4c", 0.25, 0.25, 0.25], ["Ag", "4d", 0.75, 0.75, 0.75]], "relaxed_in": "r²SCAN", "starting_structure": "a calculated one from the Alexandria database"}, "ground_state": {"method": "r²SCAN", "program": "dft", "energy_above_hull_meV_per_atom": 75, "magnetic_order": "none"}, "notes_on_the_results": {"notes": ["The mean ε₁ first rises through zero at 3.77 eV, but with an ε₂ of 4.1 that is too damped to count as a plasmon. With such a loss a zero counts only if its width is under a fifth of its energy, and this one's width is 0.89 eV. The lowest zero that is sharp, or has little loss, is the plasmon at 11.27 eV.", "Up to 8 eV, the mean ε₂ of the transitions between bands has a local peak of 9.5 at 5.3 eV. It is already over 1 at 0.3 eV, the lowest energy that is looked at, so no onset is given. A clear window, in which it stays under 1 just above the plasmon, is looked for only where the plasmon lies under 5 eV.", "Between 0.5 and 5 eV, a small sphere of it in water absorbs with its most prominent peak at 3.56 eV, where its cross-section for each volume is 73 μm² per μm³ and ε is −1.9 + 4.6i. The sphere's plasmon needs ε₁ near −3.5 and a small ε₂."]}, "run_times": {"this_property": ["r²SCAN single point with independent-particle optics (4 atoms, 9×9×9 k-mesh, 69 bands, k·p interpolation between the k-points): 33 s on 4 vCPUs (AMD EPYC)."]}}